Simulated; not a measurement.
{"formula": "Y0.5Ba0.5Si", "space_group": "Cmcm", "property": "random alloy", "of": {"alloy": "Y1-xBaxSi", "x": 0.5}, "method": {"name": "r²SCAN on a special quasirandom cell of 60 atoms, at 0 K and without the entropy of mixing", "program": "The DFT code, and icet 4.0 for the arrangement", "known_error": "We have no test on such alloys, and in our tests on eight alloys of two metals, the mixing energy missed the measured or fitted one by 17 meV per atom on average, and by 48 in Cu–Au."}, "notes": ["Neither end member was found to have moments, and the cell was calculated without spin."], "values": {"mixing_energy_meV_per_atom": 152.2, "interaction_parameter_eV_per_shared_site": 1.218, "formation_energy_eV_per_atom": -0.563, "density_g_per_cm3": 4.46, "volume_Å3_per_atom": 26.27, "volume_above_vegards_law_percent": -0.4}, "structure": {"cell": {"a": 4.59, "b": 11.512, "c": 3.978}, "sites": [[{"Y": 0.5, "Ba": 0.5}, "4c", 0, 0.1403, 0.25], ["Si", "4c", 0, 0.4355, 0.25]], "relaxed_in": "r²SCAN", "starting_structure": "one between the relaxed YSi and BaSi, both begun in the structure of YSi, which is a calculated one from the Materials Project"}, "ground_state": {"method": "r²SCAN", "program": "dft", "energy_above_hull_meV_per_atom": 152}, "notes_on_the_results": {"notes": ["The mixing energy takes the end members on the cell's own k-points, and would be 152.2 meV per atom with them on their usual meshes. In our tests on small cells of metals, the k-points left errors of up to 4 meV per atom in the mixing energy.", "The structure is the supercell's average, in YSi's symmetry, and the atoms lie up to 0.43 Å from its sites. A learned potential took the relaxation's first steps, and DFT finished it.", "The formation energy is relative to bcc Ba, hcp Y (ferromagnetic in r²SCAN, unlike the real metal; the moments lower it by about 40 meV per atom) and diamond Si.", "Another structure of this formula, one built by analogy with a form of BaLaSi₂, in space group Cmcm, lies 110 meV per atom below the crystal. That structure has a formation energy of −0.674 eV per atom and 27.1 Å³ per atom, and is listed with 8 atoms in its primitive cell. On its own mesh of k-points, that structure's gap is zero in r²SCAN."]}, "run_times": {"this_property": ["r²SCAN single point, 14 runs: from 2 s (4 atoms, 120 k-points, spin-polarised) to 20 s (8 atoms, 210 k-points, spin-polarised, light settings) on 4 vCPUs, summing to 1.7 min.", "r²SCAN single point, 5 runs: from 5 s (8 atoms, 256 k-points, spin-polarised, light settings) to 2.6 min (60 atoms, 80 k-points) on 16 vCPUs (AMD EPYC), summing to 3.3 min.", "r²SCAN relaxation, 4 runs (4 atoms, 5 steps): from 7 s (448 k-points) to 12 s (336 k-points) on 4 vCPUs, summing to 35 s.", "r²SCAN relaxation, 3 runs (5 steps): from 12 s (4 atoms, 2,496 k-points) to 2.3 min (60 atoms, 36 k-points) on 16 vCPUs, summing to 2.7 min.", "r²SCAN single point with band energies, 4 runs (4 atoms): from 7 s (384 k-points, bands at 14 k-points) to 11 s (384 k-points, bands at 304 k-points) on 4 vCPUs (AMD EPYC), summing to 33 s.", "r²SCAN single point with band energies (4 atoms, 384 k-points, bands at 932 k-points): 8 s on 16 vCPUs (AMD EPYC).", "The learned potential PET-MAD, first guess at the structure, which DFT may not use (4 atoms): 9 s on 4 vCPUs (Intel Xeon).", "The learned potential PET-MAD, relaxations of the shaken end members, with the choice of their supercell (60 atoms): 21 s on 4 vCPUs (Intel Xeon).", "icet and the learned potential PET-MAD, search for a special quasirandom structure, and its relaxation to start DFT from (60 atoms): 30 s on 4 vCPUs (Intel Xeon).", "Together these used 1.9 vCPU-hours.", "Its runs, timed or not, include those on its pure end members."]}}